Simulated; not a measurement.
{"formula": "Cu2In3Ga9", "space_group": "Immm", "property": "orbital make-up of the electronic states", "method": {"name": "r²SCAN, with Löwdin's projections of the states", "program": "our DFT code", "known_error": "In our tests on 61 crystals, our DFT code and VASP agreed within 0.05 eV on a centre and 1 point on a share nine times in ten, but another choice of orbitals often changes a share by 10 to 60% of itself, and typically moves a centre by 0.1 eV, or by 0.3 for an early metal's d and 0.7 for a metal's p."}, "notes": ["Our DFT code projects the states on free atoms' orbitals, made orthogonal by Löwdin's method, and our own script averages over energy, so counts and shares are approximate.", "A shell's centre is the mean energy of the middle 80% of its filled states, over all its element's atoms, and its marks are the means around their 10% and 90% points. Its count includes its share of the bonds, so a formally empty shell has one too.", "Energies are from the Fermi level, and states are counted down to −12 eV, or −17 for In 5s, In 5p, Ga 4s and Ga 4p. A shell may have gaps between its marks, so its centre is a mean and needn't be a level. Weight in a distant band can pull a mark far out, and the centre too.", "Densities of states are of both spins, and are converged to about 5%, except beside narrow peaks and in dips. Those at the Fermi level are averaged over about 0.1 eV, so beside a steep edge they take in its tail.", "The rest of the states lies in shells that aren't named, such as most elements' outer s, or in no orbital, as between the atoms. Most metals' empty p shells aren't projected on, so their neighbours' counts and shares take in part of that weight.", "These states are calculated without spin–orbit coupling, which would split In 5p."], "values": {"filled_shells": {"Cu 3d": {"electrons_per_atom": 9.7, "centre_eV": -3.51, "lower_mark_eV": -4.5, "upper_mark_eV": -2.6}, "In 5s": {"electrons_per_atom": 1.3, "centre_eV": -4.17, "lower_mark_eV": -8.7, "upper_mark_eV": -0.8}, "In 5p": {"electrons_per_atom": 1.5, "centre_eV": -4.38, "lower_mark_eV": -9.5, "upper_mark_eV": -0.7}, "Ga 4s": {"electrons_per_atom": 1.2, "centre_eV": -6.04, "lower_mark_eV": -10.1, "upper_mark_eV": -1.4}, "Ga 4p": {"electrons_per_atom": 2.1, "centre_eV": -3.99, "lower_mark_eV": -8.7, "upper_mark_eV": -0.8}}, "states_at_the_fermi_level_per_eV_per_atom": 0.34, "mean_states_per_eV_per_atom_in_ranges_from_the_fermi_level": {"−1.5 to 0 eV": 0.36, "−0.3 to 0 eV": 0.35, "0 to 0.3 eV": 0.32, "0 to 1.5 eV": 0.35}, "shares_at_the_fermi_level_percent": {"Ga 4p": 51, "Ga 4s": 16, "In 5p": 14, "In 5s": 11, "Cu 3d": 4, "the rest": 5}, "states_at_the_fermi_level_per_eV_per_atom_of_its_element": {"Cu 3d": 0.096, "In 5s": 0.17, "In 5p": 0.21, "Ga 4s": 0.084, "Ga 4p": 0.27}}, "structure": {"cell": {"a": 4.195, "b": 10.41, "c": 11.913}, "sites": [["Cu", "4g", 0, 0.2828, 0], ["In", "2b", 0, 0.5, 0.5], ["In", "4j", 0.5, 0, 0.3232], ["Ga", "2c", 0.5, 0.5, 0], ["Ga", "8l", 0, 0.1263, 0.1646], ["Ga", "8l", 0, 0.2164, 0.3729]], "relaxed_in": "r²SCAN", "starting_structure": "a calculated one from the Alexandria database"}, "ground_state": {"method": "r²SCAN", "program": "our DFT code", "energy_above_hull_meV_per_atom": 93, "magnetic_order": "none"}, "notes_on_the_results": {"notes": ["Within 1.5 eV of the Fermi level the density of states, per eV and atom and averaged over about 0.1 eV, is highest (0.41) at the upper end of that range. Within 1.5 eV of the Fermi level it is lowest (0.30) at +1.10 eV."]}, "run_times": {"this_property": ["Our DFT code, r²SCAN single point with density of states (14 atoms, 9×9×9 k-mesh, 17×17×17 k-mesh for the density of states): 2.3 min on 16 vCPUs (Intel Xeon)."]}}